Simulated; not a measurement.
{"formula": "C24H18Cl2N4O2", "space_group": "P-1", "property": "orbital make-up of the electronic states", "method": {"name": "r²SCAN+rVV10, with Löwdin's projections of the states", "program": "our DFT code", "known_error": "In our tests on 61 crystals, our DFT code and VASP agreed within 0.05 eV on a centre and 1 point on a share nine times in ten, but another choice of orbitals often changes a share by 10 to 60% of itself, and typically moves a centre by 0.1 eV, or by 0.3 for an early metal's d and 0.7 for a metal's p."}, "notes": ["Our DFT code projects the states on free atoms' orbitals, made orthogonal by Löwdin's method, and our own script averages over energy, so counts and shares are approximate.", "A shell's centre is the mean energy of the middle 80% of its filled states, over all its element's atoms, and its marks are the means around their 10% and 90% points. Its count includes its share of the bonds, so a formally empty shell has one too.", "What a shell has below the lowest energy that is counted, as in the 2s bands of N, O and F, is left out, so its count can be short.", "Energies are from the valence-band top, and states are counted down to −12 eV. A shell may have gaps between its marks, so its centre is a mean and needn't be a level. Weight in a distant band can pull a mark far out, and the centre too.", "The shares of the highest filled and the lowest empty state are means over any states that are degenerate with them. Those within 0.3 eV can differ, since a flatter band nearby can outweigh that state.", "The rest of the states lies in shells that aren't named, such as most elements' outer s, or in no orbital, as between the atoms."], "caution": "The crystal's structure or ground state is in some doubt; see the notes after the results.", "values": {"filled_shells": {"C 2p": {"electrons_per_atom": 2.6, "centre_eV": -5.09, "lower_mark_eV": -9.4, "upper_mark_eV": -1.2}, "H 1s": {"electrons_per_atom": 0.6, "centre_eV": -6.02, "lower_mark_eV": -9.5, "upper_mark_eV": -3.3}, "O 2p": {"electrons_per_atom": 5.0, "centre_eV": -3.94, "lower_mark_eV": -7.3, "upper_mark_eV": -1.3}, "N 2p": {"electrons_per_atom": 3.4, "centre_eV": -5.03, "lower_mark_eV": -9.9, "upper_mark_eV": -1.1}, "Cl 3p": {"electrons_per_atom": 5.7, "centre_eV": -0.55, "lower_mark_eV": -1.2, "upper_mark_eV": -0.4}}, "shares_within_0.3_eV_of_the_valence_band_top_percent": {"C 2p": 71, "Cl 3p": 14, "N 2p": 13, "O 2p": 1, "the rest": 1}, "shares_within_0.3_eV_of_the_conduction_band_bottom_percent": {"C 2p": 64, "N 2p": 33, "Cl 3p": 1, "the rest": 2}, "shares_of_the_highest_filled_state_percent": {"C 2p": 81, "N 2p": 14, "Cl 3p": 4, "O 2p": 1, "the rest": 1}, "shares_of_the_lowest_empty_state_percent": {"C 2p": 64, "N 2p": 34, "the rest": 2}}, "structure": {"cell": {"a": 7.479, "b": 7.865, "c": 8.974, "alpha": 80.62, "beta": 78.4, "gamma": 75.11}, "sites": [["C", "2i", 0.0224, 0.0524, 0.1375], ["C", "2i", 0.031, 0.7335, 0.6945], ["C", "2i", 0.0786, 0.8231, 0.9638], ["C", "2i", 0.1042, 0.8711, 0.1038], ["C", "2i", 0.1313, 0.6054, 0.7886], ["C", "2i", 0.1558, 0.6478, 0.9286], ["C", "2i", 0.253, 0.5249, 0.0389], ["C", "2i", 0.2661, 0.5889, 0.1755], ["C", "2i", 0.3343, 0.3464, 0.0187], ["C", "2i", 0.3564, 0.4718, 0.2882], ["C", "2i", 0.422, 0.2344, 0.1313], ["C", "2i", 0.4322, 0.2967, 0.2665], ["H", "2i", 0.0051, 0.7103, 0.5859], ["H", "2i", 0.131, 0.0131, 0.3419], ["H", "2i", 0.1887, 0.4739, 0.7532], ["H", "2i", 0.279, 0.0131, 0.5301], ["H", "2i", 0.3282, 0.2956, 0.9148], ["H", "2i", 0.364, 0.5235, 0.3911], ["H", "2i", 0.3939, 0.8889, 0.4079], ["H", "2i", 0.4843, 0.0959, 0.1172], ["H", "2i", 0.5012, 0.2065, 0.3534], ["O", "2i", 0.2663, 0.9307, 0.4631], ["N", "2i", 0.0444, 0.1015, 0.2669], ["N", "2i", 0.1941, 0.7605, 0.2038], ["Cl", "2i", 0.3109, 0.1722, 0.6819]], "relaxed_in": "r²SCAN+rVV10", "starting_structure": "a measured one from the Crystallography Open Database"}, "ground_state": {"method": "r²SCAN+rVV10", "program": "our DFT code", "energy_above_hull_meV_per_atom": 190, "magnetic_order": "none"}, "notes_on_the_results": {"notes": ["The remaining notes are on the crystal's structure and ground state.", "In our tests on crystals of molecules, so narrow a gap in r²SCAN+rVV10 was typically 25 to 40% narrower than HSE06's, which may itself be too narrow."]}, "run_times": {"this_property": ["Our DFT code, r²SCAN+rVV10 single point with density of states (50 atoms, 48 k-points, 448-point k-mesh for the density of states): 3.3 min on 16 vCPUs (Intel Xeon)."]}}